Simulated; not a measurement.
{"material": "amorphous SiO₂/largely crystalline HfO₂ with an oxide layer of 75% Be and 25% In", "family": "dipole layers between amorphous silica and largely crystalline hafnia", "design": {"dopant": "In", "codopant": "Be", "share": 75}, "added_cations_1e14_per_cm2": {"Be": 5.44, "In": 1.81}, "method": "Learned potentials made this structure. NEP89 quenched the two films, and PET-MAD relaxed them, and then, with every mass set to 25 u, melted the middle of the stack at 5000 K, held it at 3200 K for 4.5 ps, cooled it to 1400 K in 9 ps and then to 100 K, and relaxed it. r²SCAN at 500 eV (PAW, Γ point, dipole correction) then relaxed it for up to 12 steps, towards 0.12 eV/Å. Atoms tagged 0 stayed where the potentials put them, and those tagged 2 moved as one body. The undoped stacks' and crystalline oxides' values were calculated beforehand in the DFT code, with the same PAW files. A threshold shift is the vacuum step of a blank, which is the same stack with a layer of HfO₂, less this stack's.", "check_against_measurements": "This method missed its check: for six elements, differences between mean shifts were 0.32 V off, where 0.25 was allowed and predicting no change gives 0.44. That supports a large change's direction, and not its size. The other quantities are unchecked. No measured shift was compared for Be. No measured shift was compared for In.", "limits": "There is no silicon channel, gate metal or fixed charge, and the layer was put at the interface by hand. The potentials have no explicit long-range electrostatics. PET-MAD's energies favour large dipoles more than r²SCAN's do, so it probably exaggerates differences between layers. The slab's free faces can set its gap. The melt's height is fixed by an assumed volume for each oxide, which the added thickness mostly repeats.", "note": "This is one small glass. Its step scatters from glass to glass by 0.6 to 1.2 V, depending on the layer, so only the mean of many is a prediction. A state's shares are as the DFT code divides it among the atoms, and another division would give other shares.", "zero_of_the_shifts": "The blank only adds HfO₂ to HfO₂, which should shift nothing, yet its vacuum step lies 0.26 ± 0.05 V from that of the stack with no layer, for an unknown cause. So the zero of these shifts is unsure by about that much, and those from the blank were mostly more negative than the measured ones.", "threshold_shift_of_all_cells_V": {"mean": 0.143, "standard_error": 0.076, "cells": 128, "mean_from_the_stack_with_no_layer": 0.407}, "r2SCAN": {"vacuum_step_hafnia_less_silica_eV": -2.341, "slab_gap_eV": 3.138, "highest_filled_state_shares": {"O": 0.95, "Si": 0.02, "Hf": 0.0, "Be": 0.02, "In": 0.01}, "lowest_empty_state_shares": {"O": 0.51, "Si": 0.03, "Hf": 0.05, "Be": 0.02, "In": 0.39}, "threshold_shift_V": 0.519, "largest_force_left_eV_per_angstrom": 0.102, "dopants": {"Be": {"effective_coordination_number": 3.27, "oxygen_bond_angstrom": 1.602, "share_of_its_oxygens_on_Si": 0.71, "share_of_its_oxygens_on_Hf": 0.53}, "In": {"effective_coordination_number": 3.98, "oxygen_bond_angstrom": 2.132, "share_of_its_oxygens_on_Si": 0.56, "share_of_its_oxygens_on_Hf": 0.56}}, "Si_O_Si_bridges": 40, "oxygens_on_one_Si": 16, "O_O_bonds": 0}, "structure_from_the_learned_potentials": {"cell_angstrom": [10.5, 10.5, 28.0], "elements": "O O Si O O O O O O Si Si Si Si O O Si O Si O O O Si Si O O Si O O Si O O O O Si O Si Si O O Si O O O O O O O O Si O O O Si O O O O Si Si Si Si O Si Si O O O O O Si O O Hf O O Hf O Hf Hf O O O Hf Hf O O Hf O Hf O Hf O O O Hf O Hf O O O O O Hf O O O O O O O O O O O O O O O O Hf O O Hf Hf O O O Hf O O Hf Hf O O O Hf O O Hf Hf O Hf Hf Hf O Be O In Be O O Be Be O Be O O In O Be O", "tags": "11001001010010001110111011101010100111100110100101100101011000010011101021212121212121112222221211111221222211121111211111121122221122221221212211111111111111111", "positions_angstrom": [[10.426, 3.748, 12.79], [4.268, 8.337, 9.966], [0.344, 5.976, 6.294], [9.718, 9.804, 5.482], [4.112, 4.163, 10.736], [4.152, 6.838, 7.981], [7.251, 0.693, 5.367], [7.405, 7.796, 10.311], [0.529, 8.757, 7.601], [7.053, 8.503, 13.631], [0.458, 9.596, 8.973], [3.5, 6.407, 6.554], [4.123, 4.479, 12.333], [6.832, 5.11, 6.844], [0.654, 3.058, 8.025], [5.507, 4.121, 6.712], [6.691, 10.371, 9.838], [8.768, 8.368, 11.036], [7.916, 5.449, 9.241], [6.113, 8.684, 7.986], [2.887, 2.347, 9.159], [4.342, 3.07, 9.527], [7.894, 6.244, 10.624], [4.323, 5.068, 6.097], [10.098, 6.213, 15.056], [3.204, 9.268, 10.748], [3.053, 8.562, 12.208], [5.189, 3.599, 8.22], [1.252, 2.078, 9.139], [5.562, 2.706, 5.84], [5.475, 4.102, 13.275], [8.28, 10.356, 7.57], [6.348, 0.696, 12.228], [6.818, 10.139, 8.253], [4.544, 0.043, 5.45], [10.477, 2.304, 12.052], [1.487, 1.121, 14.305], [5.629, 8.092, 12.885], [9.716, 9.25, 10.03], [5.759, 1.071, 6.004], [3.595, 9.379, 7.601], [3.93, 6.088, 12.451], [5.421, 2.091, 10.178], [9.48, 6.137, 7.223], [1.137, 1.342, 12.787], [8.721, 3.647, 7.574], [3.735, 7.748, 5.592], [1.797, 9.344, 9.951], [0.486, 8.895, 5.967], [0.616, 2.431, 10.563], [9.364, 6.816, 11.201], [1.92, 6.02, 6.771], [4.563, 8.34, 8.405], [7.221, 2.31, 13.854], [1.916, 9.595, 5.522], [2.931, 3.753, 13.134], [0.292, 7.362, 5.397], [4.088, 7.576, 12.982], [5.632, 0.644, 10.828], [8.717, 0.44, 6.098], [3.476, 9.358, 5.972], [0.119, 4.393, 5.815], [10.071, 3.192, 6.809], [8.074, 3.274, 14.832], [9.642, 1.796, 6.097], [0.574, 0.648, 8.597], [4.068, 0.121, 10.954], [9.045, 1.601, 12.072], [2.702, 0.042, 14.782], [8.234, 5.179, 7.711], [8.262, 8.837, 12.555], [5.866, 0.78, 7.6], [6.688, 5.986, 21.107], [0.269, 0.347, 15.105], [4.94, 7.1, 20.816], [6.743, 7.264, 17.001], [6.687, 4.613, 22.579], [4.946, 4.735, 18.508], [1.441, 3.322, 22.207], [8.761, 2.734, 17.931], [3.19, 4.613, 22.578], [6.673, 0.506, 18.985], [8.44, 8.573, 22.203], [3.136, 1.851, 16.885], [1.442, 9.828, 20.62], [8.55, 8.27, 16.901], [8.264, 4.544, 18.502], [1.289, 8.412, 16.394], [3.188, 5.986, 21.104], [3.189, 9.863, 22.579], [10.19, 0.74, 21.103], [10.189, 4.616, 22.58], [3.19, 2.172, 22.633], [6.69, 7.422, 22.632], [1.521, 9.497, 18.544], [1.441, 4.577, 20.623], [10.19, 6.993, 17.016], [10.139, 5.459, 18.823], [4.955, 5.959, 16.874], [2.704, 5.149, 15.246], [8.298, 5.755, 16.864], [8.438, 4.578, 20.624], [8.44, 3.322, 22.206], [10.317, 8.348, 18.66], [10.19, 2.174, 22.631], [3.189, 7.422, 22.629], [4.94, 1.851, 20.816], [10.19, 7.425, 22.631], [1.062, 2.864, 17.669], [3.197, 8.403, 18.291], [6.652, 9.764, 14.576], [8.438, 9.827, 20.619], [1.607, 0.374, 17.062], [10.189, 0.442, 18.86], [3.254, 0.484, 18.951], [3.494, 3.386, 18.055], [8.439, 7.102, 20.815], [3.234, 5.706, 19.065], [6.684, 5.902, 18.908], [6.909, 1.782, 17.425], [6.813, 3.258, 15.926], [6.423, 3.347, 18.604], [10.197, 1.568, 16.907], [6.689, 0.737, 21.106], [8.383, 0.457, 16.939], [4.318, 2.719, 15.321], [10.189, 9.866, 22.572], [1.441, 8.572, 22.203], [4.939, 9.824, 20.622], [1.441, 1.854, 20.816], [8.542, 9.587, 18.472], [1.597, 4.555, 18.528], [4.94, 4.575, 20.621], [6.69, 2.172, 22.632], [6.69, 9.863, 22.578], [4.94, 8.57, 22.205], [1.507, 6.055, 17.227], [8.439, 1.853, 20.815], [3.189, 0.737, 21.107], [3.198, 6.954, 16.378], [1.439, 7.102, 20.814], [4.868, 9.658, 18.438], [10.188, 5.988, 21.107], [4.94, 3.321, 22.205], [7.429, 7.262, 14.688], [8.533, 6.095, 14.775], [1.857, 2.476, 15.177], [0.887, 4.729, 14.223], [3.183, 3.642, 14.683], [3.66, 7.788, 14.564], [4.95, 0.693, 16.91], [6.871, 4.776, 12.972], [7.632, 1.429, 12.628], [9.503, 2.869, 15.416], [1.364, 9.849, 15.784], [7.049, 5.452, 11.689], [5.042, 8.504, 16.617], [4.695, 9.862, 15.0], [6.666, 8.531, 18.573], [5.691, 3.019, 14.56], [7.989, 4.759, 14.131]]}, "structure_after_r2SCAN": {"cell_angstrom": [10.5, 10.5, 28.0], "elements": "O O Si O O O O O O Si Si Si Si O O Si O Si O O O Si Si O O Si O O Si O O O O Si O Si Si O O Si O O O O O O O O Si O O O Si O O O O Si Si Si Si O Si Si O O O O O Si O O Hf O O Hf O Hf Hf O O O Hf Hf O O Hf O Hf O Hf O O O Hf O Hf O O O O O Hf O O O O O O O O O O O O O O O O Hf O O Hf Hf O O O Hf O O Hf Hf O O O Hf O O Hf Hf O Hf Hf Hf O Be O In Be O O Be Be O Be O O In O Be O", "tags": "11001001010010001110111011101010100111100110100101100101011000010011101021212121212121112222221211111221222211121111211111121122221122221221212211111111111111111", "positions_angstrom": [[10.458, 3.764, 12.734], [4.277, 8.35, 9.967], [0.344, 5.976, 6.294], [9.718, 9.804, 5.482], [4.104, 4.205, 10.681], [4.152, 6.838, 7.981], [7.251, 0.693, 5.367], [7.424, 7.839, 10.269], [0.529, 8.757, 7.601], [7.133, 8.566, 13.572], [0.458, 9.596, 8.973], [3.5, 6.407, 6.554], [4.159, 4.554, 12.26], [6.832, 5.11, 6.844], [0.654, 3.058, 8.025], [5.507, 4.121, 6.712], [6.694, 10.397, 9.834], [8.789, 8.385, 11.002], [7.924, 5.446, 9.24], [6.113, 8.684, 7.986], [2.903, 2.329, 9.147], [4.344, 3.071, 9.514], [7.888, 6.286, 10.587], [4.323, 5.068, 6.097], [10.207, 6.276, 14.908], [3.209, 9.297, 10.721], [3.071, 8.61, 12.186], [5.189, 3.599, 8.22], [1.265, 2.073, 9.114], [5.562, 2.706, 5.84], [5.495, 4.161, 13.213], [8.28, 10.356, 7.57], [6.355, 0.683, 12.227], [6.818, 10.139, 8.253], [4.544, 0.043, 5.45], [10.505, 2.318, 12.001], [1.594, 1.171, 14.201], [5.68, 8.206, 12.843], [9.726, 9.267, 10.013], [5.759, 1.071, 6.004], [3.595, 9.379, 7.601], [4.004, 6.163, 12.37], [5.433, 2.134, 10.216], [9.48, 6.137, 7.223], [1.224, 1.392, 12.689], [8.721, 3.647, 7.574], [3.735, 7.748, 5.592], [1.798, 9.344, 9.942], [0.486, 8.895, 5.967], [0.614, 2.466, 10.515], [9.36, 6.831, 11.18], [1.92, 6.02, 6.771], [4.563, 8.34, 8.405], [7.264, 2.383, 13.742], [1.916, 9.595, 5.522], [2.949, 3.854, 13.072], [0.292, 7.362, 5.397], [4.148, 7.645, 12.915], [5.637, 0.666, 10.819], [8.717, 0.44, 6.098], [3.476, 9.358, 5.972], [0.119, 4.393, 5.815], [10.071, 3.192, 6.809], [8.15, 3.339, 14.702], [9.642, 1.796, 6.097], [0.574, 0.648, 8.597], [4.07, 0.152, 10.917], [9.092, 1.579, 12.054], [2.814, 0.094, 14.646], [8.234, 5.179, 7.711], [8.325, 8.904, 12.497], [5.866, 0.78, 7.6], [6.833, 6.087, 20.951], [0.383, 0.384, 14.992], [5.084, 7.201, 20.66], [6.861, 7.352, 16.848], [6.832, 4.714, 22.423], [5.089, 4.815, 18.355], [1.586, 3.424, 22.051], [8.901, 2.818, 17.798], [3.335, 4.715, 22.422], [6.813, 0.6, 18.848], [8.585, 8.674, 22.047], [3.255, 1.909, 16.809], [1.587, 9.929, 20.464], [8.681, 8.349, 16.763], [8.402, 4.635, 18.348], [1.43, 8.484, 16.273], [3.333, 6.087, 20.948], [3.334, 9.964, 22.423], [10.334, 0.841, 20.947], [10.334, 4.717, 22.424], [3.335, 2.274, 22.477], [6.835, 7.524, 22.476], [1.64, 9.567, 18.399], [1.586, 4.678, 20.467], [10.308, 7.068, 16.86], [10.267, 5.548, 18.687], [5.108, 6.028, 16.726], [2.818, 5.197, 15.19], [8.424, 5.827, 16.706], [8.583, 4.679, 20.468], [8.585, 3.423, 22.05], [10.442, 8.432, 18.519], [10.334, 2.275, 22.475], [3.334, 7.523, 22.473], [5.084, 1.952, 20.66], [10.334, 7.526, 22.475], [1.197, 2.932, 17.571], [3.333, 8.505, 18.221], [6.792, 9.81, 14.553], [8.583, 9.928, 20.463], [1.741, 0.432, 16.927], [10.33, 0.532, 18.721], [3.398, 0.613, 18.795], [3.619, 3.491, 17.924], [8.584, 7.203, 20.659], [3.384, 5.811, 18.902], [6.825, 6.0, 18.761], [7.06, 1.871, 17.295], [6.899, 3.337, 15.816], [6.572, 3.437, 18.478], [10.34, 1.661, 16.757], [6.834, 0.838, 20.95], [8.526, 0.544, 16.805], [4.389, 2.772, 15.217], [10.334, 9.967, 22.416], [1.586, 8.674, 22.047], [5.084, 9.925, 20.466], [1.586, 1.955, 20.66], [8.679, 9.672, 18.32], [1.742, 4.637, 18.385], [5.085, 4.676, 20.465], [6.835, 2.274, 22.476], [6.835, 9.965, 22.422], [5.085, 8.671, 22.049], [1.609, 6.143, 17.111], [8.584, 1.954, 20.659], [3.334, 0.838, 20.951], [3.317, 6.99, 16.274], [1.584, 7.204, 20.658], [5.007, 9.745, 18.292], [10.333, 6.089, 20.951], [5.085, 3.422, 22.049], [7.51, 7.302, 14.592], [8.629, 6.14, 14.664], [1.924, 2.519, 15.099], [1.008, 4.807, 14.067], [3.259, 3.71, 14.619], [3.738, 7.834, 14.493], [5.091, 0.772, 16.777], [6.888, 4.841, 12.911], [7.665, 1.422, 12.581], [9.575, 2.927, 15.288], [1.511, 9.908, 15.647], [6.997, 5.548, 11.648], [5.144, 8.581, 16.5], [4.814, 9.943, 14.867], [6.801, 8.633, 18.423], [5.748, 3.085, 14.469], [8.054, 4.823, 14.012]]}, "run_times": ["melt and quench of 2 cells with the learned potential PET-MAD, 64 runs (161 atoms): 4,097 to 6,039 s each on 4 vCPUs (AMD EPYC).", "r²SCAN relaxation, 128 runs (161 atoms): 120 to 942 s each on 16 vCPUs (AMD EPYC, Intel Xeon).", "HSE06 single point, 4 runs (161 atoms): 430 to 622 s each on 16 vCPUs (AMD EPYC)."]}